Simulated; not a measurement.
{"property": "capture of carriers at a defect's level", "host": "Hf₀.₅Zr₀.₅O₂ in hafnia's polar orthorhombic form, with Hf and Zr in alternate (001) planes", "formula": "HfZrO4", "space_group": "Pc", "defect": "W on a site of Hf next to a vacancy of O", "symbol": "W_Hf–v_O", "level": "(+1/0)", "lies_on": "site 3 of O's 4 kinds (2 Hf and 2 Zr at a mean 2.19 Å in the crystal)", "series": ["Capture at the levels of W_Hf–v_O in Hf₀.₅Zr₀.₅O₂ in hafnia's polar orthorhombic form, with Hf and Zr in alternate (001) planes", "Capture at the (+1/0) level of W_Hf in Hf₀.₅Zr₀.₅O₂ in hafnia's polar orthorhombic form, with Hf and Zr in alternate (001) planes, alone and with a neighbouring defect", "Capture at the (+1/0) level of v_O in Hf₀.₅Zr₀.₅O₂ in hafnia's polar orthorhombic form, with Hf and Zr in alternate (001) planes, alone and with a neighbouring defect"], "method": "Every value is calculated by DFT, and not measured, in our plane-wave PAW DFT code. Each is under its method's name: the screened hybrid HSE06; DD-r²SCAN, which is r²SCAN with a share of 1/ε∞ = 0.205 of unscreened exact exchange; the middle-range hybrid HISS; or plain r²SCAN, whose gap is too narrow. The cell has 144 sites, on r²SCAN's lattice, with one mean-value k-point and smooth cutoffs centred on 510 eV (HSE06 and HISS) and 540 eV (DD-r²SCAN and r²SCAN). Each charge's start came from a search of many sites, shapes and spins in r²SCAN and HSE06, on an earlier build. HSE06 relaxed those starts. To find two states that a downhill path joins, one charge's structure is then given the other charge and relaxed. Each method relaxed both states at those spins, and followed each along the line through the minima, with closed shells kept unpolarised. Lower electronic states were searched for at both minima's structures, and not at the other points. The points take a looser SCF tolerance than the default, which moved a test's energy by under 0.2 meV. Where the carrier leaves its orbital on the defect, the difference of the two curves is extended as a straight line. Levels have Kumagai and Oba's correction (Phys. Rev. B 89, 195205), and count from that method's own band edges. The ions beyond the cell are added, as a second vibration that a point charge displaces, to the relaxation energies, Huang–Rhys factors, light, barriers and cross-sections. Cross-sections follow Alkauskas, Yan and Van de Walle (Phys. Rev. B 90, 075202), on each method's anharmonic curves. All take HSE06's electron–phonon coupling with the bands within 26 meV of the edge, uncorrected for the cell's charge, and a point charge's Sommerfeld factor at HSE06's harmonic mean mass. That analysis is by our own code. There is no spin–orbit coupling, dispersion term, vibrational entropy or narrowing of the gap by vibrations.", "lab_check": {"result": "This kind missed most of the marks that were set before it was compared with measurements. Only its levels passed. The figures are HSE06's, mostly for Si, Ge and GaN, and no gate oxide or silicon nitride was checked.", "levels": "Passed in HSE06 and DD-r²SCAN, and missed in the other two. 55 of 57 were found, and missed by 0.13 eV on average (10% of the gap), and by up to 0.67. DD-r²SCAN's missed by 0.13, HISS's by 0.18 and r²SCAN's by 0.28. Differences within a host missed by 0.14 eV, which is 90% of their mean size, though those over 0.2 eV had the right sign in 93% of pairs. The only three in oxides (Ga₂O₃ and ZnO) were all about 0.4 eV too shallow (34 to 71% of their depth). HSE06's gaps of GaN and AlN are 8% too narrow, and the other hybrids' 5 to 16% too wide. Oxides' gaps may be further off.", "relaxation_energies": "Missed. 20 were too large by 0.17 eV on average (53% of the measured mean), as an offset and not a factor, and the other hybrids' were larger still. In GaN about 0.07 eV of that comes from how the measured ones are defined. Changes within a host were good to 28%, and those over 0.1 eV had the right sign in 96% of pairs. Ten phonon energies were 37% too low, largely as they leave out the ions beyond the cell.", "light": "Missed. All 16 energies were too low, by 0.45 eV on average (17%; DD-r²SCAN's missed by 12% and HISS's by 11%) and by up to 1.3 in ZnO, though changes over 0.2 eV within a host all had the right sign. Ten widths in GaN were within 11% on average, but their order was unreliable.", "cross_sections": "Missed badly. 30 of 44 got a value. The 16 that release under three times their relaxation energy were off by a median factor of 10, and by up to 10⁵. The other 14 were off by a median factor of about 6,000, and by up to 10¹⁰ or more, nearly all too low, as were all 7 at attractive centres.", "barriers": "Missed. The cross-sections' own had a value for only 11, which missed by 0.02 eV on average, or as much as their size. Of the 16 classical barriers on the curves, 8 were under 0.1 eV, and the rest were 0.12 to 2.3 eV. So a high barrier or a small cross-section here doesn't show that the real capture is slow."}, "known_error": "A random sample, of 69 levels of 25 defects, was repeated in HSE06 in a cell about twice as large, at one k-point. In gaps over 2 eV the levels moved by 0.3% of the gap on average, the relaxation energies by 1.5% of their mean and the barriers by 5% of theirs. In narrower gaps those were 1.3%, 7% and 27%, the last mostly in a few cases. Cross-sections typically moved under twofold, but at worst by over 10⁵ (in Ge). By the later, fuller set of those repeats, about one in nine distances between the minima, and one in seven Huang–Rhys factors, moved by 10% or more. Searching 26 crossings in all coordinates changed their barriers by about 20% of their mean, and lowered 5 by over 0.1 eV. In a small cell, VASP's HSE06 repeated 172 sums of the two relaxation energies to 0.3% of their mean in the wider gaps, and to 0.5% in the narrower. In one more it ended in another electronic state, and was 55% higher. A barrier that rests on an extended curve is rough. Searching 61 defects again, with three times the random moves, found a lower state at 7 of their 183 stable charges (4%).", "definitions": "Q is the mass-weighted distance along the straight line from the higher charge's minimum (x = 0) to the lower's (x = 1). A charge's relaxation energy is its energy at the other's structure above its own minimum. Its phonon energy is from the cell's curvature along Q about that minimum, and its Huang–Rhys factor counts the phonons in its relaxation. A barrier on the curves is the least classical energy at which the two states meet, with the carrier at its band's edge. Tunnelling or a crossing off the line can make a real activation energy far lower, and a repulsive centre's field adds to it. Marcus's is (released − λ)²/4λ, for the mean relaxation energy λ, where the two are within twofold. A capture is inverted if it releases more than the final charge's relaxation energy. Light's energies are vertical ones, between the level and that band's edge. They're given where they lie in the gap and both charges keep the carrier on the defect, and don't show that it glows. A width is at half height, for a Gaussian. It takes one vibration along the line for all those in the cell, and so is narrower than they would give wherever soft and stiff ones both take part. A cross-section is for direct capture by many phonons alone, into one final structure, and is the coefficient over √(3kT/m), with the density-of-states mass. It leaves out capture through excited or hydrogen-like states, other vibrations, Auger capture and light, so a real one can be far larger. The carrier is taken to be in its band, though many oxides trap holes by themselves. A host's atom between the sites, with an empty site beside it, has sometimes just swung aside by about 1 Å, with its bonds whole. A small v is a vacancy.", "notes_with_values_in_HSE06_unless_they_name_another_method": ["In this host HSE06 traps a hole with no defect, about 0.35 eV from its band's edge. So a defect binds one only by as much as its level is deeper than that."], "band_gap_eV": {"HSE06": 5.62, "DD-r²SCAN": 6.33, "HISS": 6.49, "r²SCAN": 4.47}, "level_above_valence_band_eV": {"HSE06": 3.78, "DD-r²SCAN": 4.07, "HISS": 4.32, "r²SCAN": 3.06}, "distance_between_the_minima_u½Å": {"HSE06": 1.88, "DD-r²SCAN": 1.89, "HISS": 1.87, "r²SCAN": 1.9}, "longest_move_of_an_atom_Å": {"HSE06": 0.11, "DD-r²SCAN": 0.11, "HISS": 0.11, "r²SCAN": 0.11}, "part_of_each_relaxation_energy_from_ions_beyond_the_cell_eV": 0.29, "states": [{"charge": 1, "net_spin_μB": 1, "structure_in_HSE06": "One W lies on a 7-fold site of Hf, with 6 O at 1.95 to 2.15 Å. A 4-fold site of O is empty, 2.11 Å from the W.", "relaxation_energy_eV": {"HSE06": 0.84, "DD-r²SCAN": 0.87, "HISS": 0.89, "r²SCAN": 0.8}, "phonon_energy_meV": {"HSE06": 37, "DD-r²SCAN": 38, "HISS": 39, "r²SCAN": 35}, "Huang_Rhys_factor": {"HSE06": 19.0, "DD-r²SCAN": 19.0, "HISS": 19.0, "r²SCAN": 18.0}}, {"charge": 0, "net_spin_μB": 2, "structure_in_HSE06": "One W lies on a 7-fold site of Hf, with 6 O at 2.07 to 2.17 Å. A 4-fold site of O is empty, 2.04 Å from the W.", "relaxation_energy_eV": {"HSE06": 0.84, "DD-r²SCAN": 0.87, "HISS": 0.89, "r²SCAN": 0.78}, "phonon_energy_meV": {"HSE06": 36, "DD-r²SCAN": 37, "HISS": 38, "r²SCAN": 34}, "Huang_Rhys_factor": {"HSE06": 19.0, "DD-r²SCAN": 19.0, "HISS": 20.0, "r²SCAN": 18.0}}], "electron_capture": {"reaction": "W_Hf–v_O(+1) + e⁻ → W_Hf–v_O(0)", "centre": "attractive", "energy_released_eV": {"HSE06": 1.84, "DD-r²SCAN": 2.27, "HISS": 2.18, "r²SCAN": 1.41}, "Marcus's_barrier_eV": {"HSE06": 0.3, "DD-r²SCAN": 0.56, "HISS": 0.46, "r²SCAN": 0.12}, "emitted_light_eV": {"HSE06": 1.0, "DD-r²SCAN": 1.4, "HISS": 1.29, "r²SCAN": 0.63}, "its_width_at_0_K_eV": {"HSE06": 0.49, "DD-r²SCAN": 0.5, "HISS": 0.51, "r²SCAN": 0.47}, "absorbed_light_that_frees_the_carrier_eV": {"HSE06": 2.68, "DD-r²SCAN": 3.13, "HISS": 3.07, "r²SCAN": 2.21}, "doubts_on_the_cross_section": "With the coupling at W_Hf–v_O(+1) instead, HSE06 gives 2e-18 cm². An attractive centre often captures much faster through its hydrogen-like states.", "direct_multiphonon_cross_section_at_300_K_cm²": {"HSE06": 4.4e-17, "DD-r²SCAN": 2.4e-19, "HISS": 1.6e-18, "r²SCAN": 1.8e-15}, "its_range_among_the_hybrids_in_decades": 2.3, "in_HSE06": {"coupling_eV_per_u½Å": 0.018, "coupling_taken_at": "W_Hf–v_O(0)", "Sommerfeld_factor_at_300_K": 9.2, "coefficient_at_300_K_cm³_per_s": 3.8e-10, "cross_section_cm²": {"150 K": 3e-17, "450 K": 9.1e-17}, "its_activation_energy_near_300_K_eV": 0.04}}, "hole_capture": {"reaction": "W_Hf–v_O(0) + h⁺ → W_Hf–v_O(+1)", "centre": "neutral", "energy_released_eV": {"HSE06": 3.78, "DD-r²SCAN": 4.07, "HISS": 4.32, "r²SCAN": 3.06}, "barrier_on_the_curves_eV": {"HSE06": "over 2.5", "DD-r²SCAN": "over 2.5", "HISS": "over 2.5"}, "Marcus's_barrier_eV": {"HSE06": "over 2.5", "DD-r²SCAN": "over 2.5", "HISS": "over 2.5", "r²SCAN": 1.63}, "emitted_light_eV": {"HSE06": 2.94, "DD-r²SCAN": 3.2, "HISS": 3.42, "r²SCAN": 2.26}, "its_width_at_0_K_eV": {"HSE06": 0.49, "DD-r²SCAN": 0.5, "HISS": 0.51, "r²SCAN": 0.48}, "absorbed_light_that_frees_the_carrier_eV": {"HSE06": 4.62, "DD-r²SCAN": 4.93, "HISS": 5.21, "r²SCAN": 3.84}, "doubts_on_the_cross_section": "In HSE06 the capture releases over three times its relaxation energy, where one vibration gives far too little, and other routes usually take over.", "direct_multiphonon_cross_section_at_300_K_cm²": {"HSE06": "under 1e-24", "DD-r²SCAN": "under 1e-24", "HISS": "under 1e-24", "r²SCAN": "under 1e-24"}, "in_HSE06": {"coupling_eV_per_u½Å": 0.0082, "coupling_taken_at": "W_Hf–v_O(+1)", "Sommerfeld_factor_at_300_K": 1.0}}, "agreement_between_methods": {"the_level_lies": {"in the gap's upper half": "HSE06, DD-r²SCAN, HISS and r²SCAN"}, "the_lower_barrier_on_the_curves_is": {"the electron's": "HSE06, DD-r²SCAN, HISS and r²SCAN"}, "the_electron's_capture_is": {"inverted": "HSE06, DD-r²SCAN, HISS and r²SCAN"}, "the_hole's_capture_is": {"inverted": "HSE06, DD-r²SCAN, HISS and r²SCAN"}, "range_of_λ_among_the_hybrids_as_percent_of_its_mean": 6}, "atoms_in_HSE06": {"orbital_that_takes_the_carrier": "By Löwdin's projections at x = 0.5 and one k-point, which can make like atoms differ, it has 74% on W1 (mostly d), and 1% on the half of the atoms that is furthest from the defect.", "bonds_and_near_distances_that_change_most_Å_from_+1_to_0": ["O1–W1 1.947 → 2.071", "Hf1–W1 3.640 → 3.519", "Zr4–O1 2.212 → 2.117", "Zr5–O3 2.369 → 2.281", "O3–W1 2.039 → 2.124", "Zr1–W1 3.407 → 3.333", "Zr3–O6 2.355 → 2.283", "Hf1–Zr1 3.981 → 3.916", "O1–Hf2 2.192 → 2.130"], "shortest_distances_between_a_vacancy's_neighbours_Å": ["Zr–W 3.35 → 3.30 (3.43 in the perfect crystal)", "Zr–W 3.41 → 3.33 (3.48 in the perfect crystal)", "Zr–Zr 3.55 → 3.51 (3.54 in the perfect crystal)", "Hf–Zr 3.59 → 3.55 (3.48 in the perfect crystal)", "Hf–W 3.64 → 3.52 (3.53 in the perfect crystal)", "Hf–Zr 3.98 → 3.92 (3.90 in the perfect crystal)"], "columns": "atom | place at x = 0, in Å from the defect's middle | move to x = 1, in Å | moments at x = 0 and 1, in μB | Bader charges likewise", "nearest_atoms": ["W1 | -0.54 0.68 0.61 | 0.05 -0.06 -0.01 | 0.83 1.63 | 2.09 1.69", "O1 | -1.42 2.27 -0.08 | -0.01 0.06 -0.03 | 0.04 0.06 | -1.31 -1.34", "O2 | 1.16 1.61 0.00 | 0.01 0.08 -0.07 | 0.01 0.05 | -1.34 -1.35", "O3 | -1.84 -0.28 1.85 | -0.06 -0.01 0.05 | 0.02 0.04 | -1.34 -1.35", "Zr1 | -0.85 -1.66 -1.85 | 0.02 0.02 0.01 | -0.02 -0.01 | 2.61 2.56", "O4 | 0.02 1.69 2.38 | 0.01 -0.01 0.00 | 0.02 0.02 | -1.32 -1.33", "O5 | -2.04 -0.27 -0.59 | -0.02 -0.03 0.00 | 0.02 0.03 | -1.36 -1.36", "O6 | 0.73 -0.63 1.76 | -0.02 -0.05 0.07 | 0.01 0.04 | -1.38 -1.38", "Zr2 | 1.76 0.75 -1.83 | -0.01 0.00 -0.01 | 0.00 0.01 | 2.63 2.60", "Hf1 | 2.18 -1.75 0.73 | -0.03 0.04 -0.02 | -0.01 -0.01 | 2.73 2.69", "O7 | 0.75 -0.69 -3.00 | 0.00 0.00 -0.03 | 0.00 0.00 | -1.41 -1.41", "O8 | 3.02 -0.39 -0.61 | 0.03 0.03 0.00 | 0.00 0.00 | -1.40 -1.41", "O9 | 1.16 -3.24 -0.17 | 0.01 -0.02 0.02 | 0.00 0.00 | -1.39 -1.39", "Zr3 | -0.85 -1.67 3.16 | -0.01 0.01 0.00 | 0.01 0.01 | 2.75 2.74", "Zr4 | -0.85 3.39 -1.90 | 0.00 -0.03 0.04 | 0.01 0.02 | 2.74 2.74", "Hf2 | -3.15 3.38 0.68 | 0.03 -0.02 -0.01 | 0.01 0.01 | 2.78 2.78", "Zr5 | -3.49 0.72 3.22 | 0.01 -0.02 -0.02 | 0.00 0.01 | 2.74 2.74"]}, "curves_in_HSE06": {"columns": "x | Q in u½Å | the cell's energy in eV above its own minimum, of W_Hf–v_O(+1) | of W_Hf–v_O(0). Brackets mark a point that the curve leaves out, as one charge's electrons are changing their state there or before it, and a dash one that wasn't obtained.", "points": ["-2.02 | -3.80 | 2.612 | –", "-1.50 | -2.83 | 1.412 | (3.066)", "-1.00 | -1.89 | 0.610 | 2.202", "-0.50 | -0.93 | 0.145 | 1.236", "0.00 | 0.00 | 0.000 | 0.552", "0.25 | 0.47 | 0.036 | 0.310", "0.50 | 0.94 | 0.142 | 0.138", "0.75 | 1.41 | 0.317 | 0.034", "1.00 | 1.88 | 0.559 | 0.000", "1.50 | 2.83 | 1.246 | 0.139", "2.05 | 3.85 | 2.278 | 0.599", "2.60 | 4.90 | 3.636 | 1.401", "3.18 | 5.99 | 5.383 | 2.603"]}, "host_crystal": {"primitive_cell_Å": ["0.0000 5.0511 0.0000", "-0.0077 0.0000 5.0781", "5.2654 0.0000 -0.0080"], "supercell_matrix": [[-2, 1, -1], [1, -2, -1], [-1, -2, 1]], "nearest_image_Å": 12.5, "means_over_directions_in_r²SCAN": {"optical_permittivity": 4.88, "static_permittivity": 23.6, "mean_longitudinal_optical_phonon_meV": 83}, "masses_of_one_band_and_valley_in_HSE06": {"electron": {"density_of_states": 1.8, "harmonic_mean": 1.8}, "hole": {"density_of_states": 2.5, "harmonic_mean": 1.7}}}, "run_times": ["HSE06 relaxation and search for lower electronic states in our DFT code, 3 runs (143 atoms): 38 to 45 s each on one H100.", "HSE06 in our DFT code: both charges' relaxations, the points of both curves, and the searches for lower electronic states (143 atoms): 341 s on one H100.", "HSE06 relaxation of the perfect supercell, and band edges in the primitive cell, in our DFT code (144 atoms): 24 s on one H200.", "HSE06 electron–phonon couplings with the band edges in our DFT code (143 atoms): 189 s on one H100.", "DD-r²SCAN in our DFT code: both charges' relaxations, the points of both curves, and the searches for lower electronic states (143 atoms): 397 s on one H100.", "DD-r²SCAN relaxation of the perfect supercell, and band edges in the primitive cell, in our DFT code (144 atoms): 24 s on one H200.", "HISS in our DFT code: both charges' relaxations, the points of both curves, and the searches for lower electronic states (143 atoms): 385 s on one H100.", "HISS relaxation of the perfect supercell, and band edges in the primitive cell, in our DFT code (144 atoms): 34 s on one H200.", "r²SCAN in our DFT code: both charges' relaxations, the points of both curves, and the searches for lower electronic states (143 atoms): 1,350 s on 32 vCPUs (AMD EPYC 9755).", "r²SCAN relaxation of the perfect supercell, and band edges in the primitive cell, in our DFT code (144 atoms): 17 s on 32 vCPUs (AMD EPYC)."]}